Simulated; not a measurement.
{"formula": "BaFeF6", "space_group": "R-3m", "property": "magnetic moments under pressure", "method": {"name": "r²SCAN+U (U = 2.5 eV on Fe), from cells of slightly less and more volume with the shape and atoms relaxed, at 0 K", "program": "dft", "known_error": "In our tests of r²SCAN on three strongly magnetic metals, the net moment's fall with pressure was within 12% of the measured one in two of them, but three times too small in YFe₂, and in 29 crystals whose d ln m/d ln V was 1 or more, another meta-GGA found no magnetic order in half, and typically differed by a factor of two in the rest."}, "notes": ["The remaining notes are on the crystal's structure and ground state.", "r²SCAN+U can choose the wrong magnetic order, or give one to a crystal that really has none."], "caution": "Some of these results are doubtful; see the notes after them.", "structure": {"cell": {"a": 7.398, "c": 7.068}, "sites": [["Ba", "3a", 0, 0, 0], ["Fe", "3b", 0, 0, 0.5], ["F", "18h", 0.1151, 0.8849, 0.6582]], "relaxed_in": "r²SCAN+U (U = 2.5 eV on Fe)", "starting_structure": "a calculated one, made by putting other elements into a structure from the Materials Project or the Crystallography Open Database and relaxing it with the learned potential PET-OMat"}, "values": {"log_moment_slope_with_log_volume": 0.07, "hydrostatic_bulk_modulus_GPa": 58.3}, "ground_state": {"method": "r²SCAN+U", "program": "dft", "energy_above_hull_meV_per_atom": 15, "magnetic_order": "ferromagnetic", "kind_of_order_is_decided_in_this_method": false}, "notes_on_the_results": {"notes": ["With 2% less and more volume (steps of 0.02 in ln V), and the shape and atoms relaxed, in the same magnetic order, the pressure changes by +1.23 and −1.10 GPa, which is a bulk modulus of 58.3 GPa. Each 1% of volume changes a by 0.36% and c by 0.28%.", "The integral of the spin density's size, which is 0.53 μB per atom, changes by −0.14% when squeezed and by +0.14% when stretched, so d ln m/d ln V is 0.07. The net moment doesn't change.", "A small strain leads to a lower energy, so the structure may be unstable, and these results are for it with its symmetry kept.", "The remaining notes are on the crystal's structure and ground state.", "The crystal lies 15 meV per atom above another structure of this formula, one built by analogy with a form of BaNiF₆, in space group C2/m, which starts out like this one and relaxes to a lower minimum.", "The Fe ions lie on a symmetry axis and, by a rough count from the net moment, may have their d level partly filled. Uniform strains that split it led to no clearly lower state, but no run started from a Jahn–Teller distortion that alternates from ion to ion. So r²SCAN+U could have missed a gap that needs such a distortion, or an order of the orbitals or charges.", "The crystal comes out as a metal with its U, which suits insulators: a U favours moments, and an order of charges or orbitals that would open a gap can be missed."]}, "run_times": {"this_property": ["r²SCAN+U relaxation in a fixed cell, 5 runs (8 atoms, 10×10×10 k-mesh, spin-polarised): from 13 s (1 step) to 23 s (3 steps) on 16 vCPUs (AMD EPYC), summing to 89 s."]}}